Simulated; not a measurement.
{"formula": "FeRu2Ir9", "space_group": "P4/mmm", "property": "Mössbauer parameters", "of": {"nucleus": "193Ir"}, "method": {"name": "r²SCAN", "program": "dft", "known_error": "These runs use the DFT code's usual PAW data, as the ground state did."}, "notes": ["The hyperfine field rests on the calculated magnetic order, leaves out its orbital and dipolar parts, which can be as large, and isn't given as a value. It has hardly been tested at this nucleus, and may be several times off.", "Spin–orbit coupling is left out, which can move the gradients at and beside Ir. In our tests it moved some heavy elements' by next to nothing, and Bi's in Bi₂Se₃ by over half.", "The gradients are those of the magnetic state, whose order, uneven filling of the orbitals or slight distortion can give a site a gradient or an asymmetry that the structure's symmetry forbids.", "A range runs over a site's atoms, which the magnetic state makes differ.", "The remaining notes are on the crystal's structure and ground state.", "r²SCAN puts the magnetic metals Cr, Fe and Co too low in energy beside many of their compounds, so one that has been made can seem unstable, most of all where that element is among its competing phases.", "r²SCAN can give a metal moments that are too large, or that the real one lacks, and can choose the wrong order."], "caution": "Some of these results are doubtful; see the notes after them.", "values": {"sites": {"Ir1": {"isomer_shift_mm_per_s": 0.25, "quadrupole_splitting_mm_per_s": -0.84, "Vzz_1e21_V_per_m2": -5.44, "asymmetry": 0.18, "Vzz_axis": "along c", "contact_hyperfine_field_T": null}, "Ir2": {"isomer_shift_mm_per_s": 0.41, "quadrupole_splitting_mm_per_s": {"from": 0.15, "to": 0.18}, "contact_hyperfine_field_T": null}, "Ir3": {"isomer_shift_mm_per_s": 0.47, "quadrupole_splitting_mm_per_s": null, "contact_hyperfine_field_T": null}, "Ir4": {"isomer_shift_mm_per_s": 0.41, "quadrupole_splitting_mm_per_s": {"from": -0.5, "to": -0.37}, "Vzz_1e21_V_per_m2": {"from": -3.21, "to": -2.39}, "asymmetry": 0.19, "Vzz_axis": "at right angles to c", "contact_hyperfine_field_T": null}}, "mean_isomer_shift_mm_per_s": 0.4}, "structure": {"cell": {"a": 3.818, "c": 11.484}, "sites": [["Fe", "1a", 0, 0, 0], ["Ru", "2g", 0, 0, 0.3305], ["Ir", "1c", 0.5, 0.5, 0], ["Ir", "2e", 0, 0.5, 0.5], ["Ir", "2h", 0.5, 0.5, 0.3341], ["Ir", "4i", 0, 0.5, 0.1673]], "relaxed_in": "r²SCAN", "starting_structure": "a calculated one from the Alexandria database"}, "ground_state": {"method": "r²SCAN", "program": "dft", "energy_above_hull_meV_per_atom": 1, "magnetic_order": "antiferromagnetic"}, "notes_on_the_results": {"notes": ["The parameters are for atoms at rest. Velocities are for the γ ray of 73 keV. The splitting has the sign of eQVzz, for the ground level's tabulated quadrupole moment Q of +751 mb (Stone, IAEA, INDC(NDS)-0833, 2021). A site's number counts its element's sites in the structure's order.", "At Ir1, a coarser mesh of k-points changes the quadrupole splitting by 0.04 mm/s.", "At Ir1 the calculation gives a contact hyperfine field of zero.", "At Ir2, a coarser mesh of k-points changes the quadrupole splitting by 0.05 mm/s.", "So its gradient, in 10²¹ V/m², isn't given as a value: Vzz = +0.92 to +1.15 at right angles to c and η = 0.14 to 0.63.", "At Ir2 the calculation gives a contact hyperfine field of size 0.0 to 5.1 T.", "At Ir3 the calculation gives a quadrupole splitting of −0.04 mm/s, from Vzz = −0.25 at right angles to c and η = 0.88 (a coarser mesh of k-points changes it by 0.06 mm/s), with Vzz in 10²¹ V/m². The mesh changes the quadrupole splitting by more than its size, so it isn't given as a value.", "At Ir3 the calculation gives a contact hyperfine field of zero.", "At Ir4, a coarser mesh of k-points changes the quadrupole splitting by 0.06 mm/s.", "At Ir4 the calculation gives a contact hyperfine field of size 0.0 to 12.7 T.", "By Löwdin's projections in the DFT code, Ir1's d orbitals hold 7.94 electrons, and dxy + dx²−y² − (dxz + dyz)/2 − dz² is +0.09, with z along the axis of Vzz; Ir2's d orbitals hold 7.83 electrons, and dxy + dx²−y² − (dxz + dyz)/2 − dz² is −0.01, with z along the axis of Vzz; Ir4's d orbitals hold 7.89 electrons, and dxy + dx²−y² − (dxz + dyz)/2 − dz² is +0.04, with z along the axis of Vzz. These counts move charge from anions to cations, so they compare only between sites with like neighbours, and to about 0.03 electron. A positive imbalance makes Vzz more positive, but uneven p orbitals, which aren't counted, often outweigh it.", "The isomer shift is against Ir metal, from the density at the nucleus by a straight line that is fitted to the measured shifts of 7 sites. So few sites make the known error itself unsure, and five of them are complex ions, which we calculated in salts of our own choice."]}, "run_times": {"this_property": ["r²SCAN single point with electric field gradients (24 atoms, 528 k-points, spin-polarised): 5.8 min on 16 vCPUs (Intel Xeon).", "r²SCAN single point with electric field gradients on a coarser k-mesh as a check (24 atoms, 270 k-points, spin-polarised): 2.0 min on 16 vCPUs (Intel Xeon).", "r²SCAN single point (24 atoms, 270 k-points, spin-polarised): 80 s on 16 vCPUs (AMD EPYC).", "Together these used 2.4 vCPU-hours."]}}